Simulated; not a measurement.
{"what": "Decomposition of cyclo[C(CO)CHCHCHCH] in the gas", "formula": "C6H4O", "about": "The first step by which one uncharged molecule falls into two, in the gas, which competes with atomic layer deposition. Routes of several steps, chains of radicals, reactions between molecules and those on surfaces weren't searched, and any of them can be far faster. The molecule is a precursor, a co-reactant or a possible by-product of a cycle that deposits a conductor, and may never have been made. Formulas show which atoms are joined, and no multiple bonds.", "method": {"program": "Our DFT code, in Gaussian basis sets, with all electrons and scalar relativity (X2C), but for the values that are marked as in plane waves.", "search": "The learned potential OrbMol-v2 searched each species' shapes, conformers and spins. It also ranked the breaking of every bond outside a ring, and the usual eliminations, in which an atom or group moves through a ring of up to six to another that then leaves. It sought the saddles of up to six with low products. DFT followed the loss of each ligand from a metal, and what the potential found likeliest of the rest. Retro-ene steps, those that break two bonds of a ring, and most within one alkyl group weren't searched.", "structures": "The lowest few forms of each low spin, and the saddles, were relaxed in PBE0-D3(BJ), which also gave the harmonic vibrations. That used x2c-TZVPPall on C and H, and the energies' basis on other atoms.", "energies": "Single points on those structures, each with a search for lower electronic states, in x2c-TZVPPall (quadruple zeta from K on) with added diffuse functions, and with no counterpoise correction. Open shells are unrestricted, and so is a singlet where that lowers it. Each species has the spin that is lowest in ωB97M-V, which is the main method, and a saddle has the molecule's. ωB97M(2) is a double hybrid, which can fail badly for a partly filled d shell.", "CCSD(T)": "On restricted Hartree–Fock orbitals, in x2c-TZVPPall, plus MP2's change on going to x2c-QZVPPall with added diffuse functions. Hf to Hg instead have cc-pwCVTZ-PP and cc-pwCVQZ-PP, with core potentials. The valence is correlated, with any shells just under it. It isn't extrapolated to a complete basis.", "ωB97M-V in PySCF": "A repeat in a second code, PySCF, on the same structures, in def2-TZVPPD, which has core potentials beyond Kr and otherwise no relativity.", "plane_waves": "Four functionals that are used on metals' surfaces are shown for comparison, and enter no rate. They are PAW single points on the same structures and spins, with 10 Å or more between periodic images, and cutoffs centred on 510 or 570 eV. RPBE has no dispersion, and optB88-vdW is close kin to rev-vdW-DF2, so their agreement shows little.", "thermal_terms": "An ideal gas of rigid rotors with unscaled harmonic vibrations, in one conformer. The entropy of modes under about 100 cm⁻¹ is damped by Grimme's formula. All the methods share these terms, and the spin–orbit shift.", "charges_and_bond_orders": "Intrinsic charges come from our DFT code's own form of intrinsic atomic orbitals, and bond orders are Wiberg–Mayer indices in similar orbitals.", "rates": "A channel with a saddle has transition-state theory's rate, with no tunnelling. One without is a rough ceiling, as no path was calculated: the equilibrium constant, times the rate at which its products would rejoin at every collision of hard spheres 5 Å across. That ceiling and kT/h cap every channel. A barrier to rejoining, a change of spin or the need to line up can make the real rate lower by powers of ten. Each is then slowed to 100 Pa of N2 by Lindemann and Hinshelwood's formula, with strong collisions and harmonic states. They're forward rates alone, and an error of 10 kJ/mol changes one 8-fold at 300 °C. The shared entropies' error can be tenfold too, and isn't in the spread."}, "check_against_measurements": "On 36 measured main-group bond enthalpies (nearly all to H, halogens or alkyls, and none of them to Ga or In), ωB97M-V is off by a mean of 10 kJ/mol (3.1%), and passes the marks that were set beforehand. Those had too few cases like this molecule's fastest channel to check it. Against 5 measured rates of silanes' and aluminium alkyls' eliminations at high pressure, the rates were off by a mean factor of 18.1 in ωB97M-V, 19.8 in PBE0-D3(BJ) and 86.0 in r²SCAN-D4. As free-energy barriers, in ωB97M-V, 8 differences between them of over 0.2 eV (0.68 on average) were 29% off, and 100% had the right sign. So ωB97M-V missed our pass mark (tenfold, with differences under 50% off and 85% right in sign). No transition metal's rate was checked, nor the slowing at low pressure.", "searched": {"starts_of_the_molecule": 16, "channels_ranked_by_the_learned_potential": 4, "saddles_sought": 0, "saddles_that_it_found": 0}, "doubts": ["A molecule with a ring or a multiple bond often falls apart fastest by a shift of hydrogen, a retro-ene step or its ring's opening, which the total lacks.", "Some of these results are doubtful; see the notes after them."], "channels": [{"reaction": "cyclo[C(CO)CHCHCHCH] → cyclo[CCHCHCHCH] + CO", "how": "a covalent bond breaks", "products_less_the_molecule": {"enthalpy_at_298_K_kJ_per_mol": {"ωB97M-V": 298.8, "PBE0-D3(BJ)": 326.2, "r²SCAN-D4": 318.5, "ωB97M(2)": 302.6, "CCSD(T)": 290.6, "ωB97M-V in PySCF": 298.5}, "agreement": "They agree on its sign, and span 36 kJ/mol, or 12% of ωB97M-V's.", "the_same_in_plane_waves": {"rev-vdW-DF2": 338.8, "r²SCAN+rVV10": 318.6, "optB88-vdW": 329.2, "RPBE": 308.8}, "PBE0-D3(BJ)_entropy_at_298_K_and_1_bar_J_per_mol_K": 165}, "spin": "Reaching the products' lowest spins needs a change of spin, whose crossing wasn't calculated.", "ceiling_on_the_forward_rate_at_300_°C": {"log10_per_s_in_100_Pa_of_N2": {"ωB97M-V": -8.6, "PBE0-D3(BJ)": -11.1, "r²SCAN-D4": -10.4, "ωB97M(2)": -9.0, "CCSD(T)": -7.9}, "in_ωB97M-V": {"at_high_pressure": {"log10_per_s": -8.6, "Arrhenius_energy_kJ_per_mol": 298, "log10_of_the_prefactor_per_s": 18.5}, "log10_of_the_share_of_10_Pa_of_this_reactant_that_this_step_alone_would_split_at_equilibrium": -7.3}}}], "these_channels_together": {"conditions": "10 Pa of the vapour in 100 Pa of N2. In ωB97M-V at 300 °C the fastest is cyclo[C(CO)CHCHCHCH] → cyclo[CCHCHCHCH] + CO, which has only a ceiling. It's for single molecules, with no oligomer counted.", "fastest_of_them_at_300_°C": "the same in every method", "log10_of_the_ceiling_on_the_forward_rate_per_s": {"100 °C": {"ωB97M-V": -23.2, "PBE0-D3(BJ)": -27.0, "r²SCAN-D4": -26.0, "ωB97M(2)": -23.7, "CCSD(T)": -22.0}, "200 °C": {"ωB97M-V": -14.4, "PBE0-D3(BJ)": -17.4, "r²SCAN-D4": -16.5, "ωB97M(2)": -14.8, "CCSD(T)": -13.5}, "300 °C": {"ωB97M-V": -8.6, "PBE0-D3(BJ)": -11.1, "r²SCAN-D4": -10.4, "ωB97M(2)": -9.0, "CCSD(T)": -7.9}, "400 °C": {"ωB97M-V": -4.7, "PBE0-D3(BJ)": -6.7, "r²SCAN-D4": -6.2, "ωB97M(2)": -4.9, "CCSD(T)": -4.0}}, "spread_across_methods_in_powers_of_ten": {"100 °C": 5.0, "200 °C": 3.9, "300 °C": 3.2, "400 °C": 2.7}, "°C_at_which_the_ceiling_on_the_forward_rate_reaches_0.01_per_s": {"ωB97M-V": 490, "PBE0-D3(BJ)": 560, "r²SCAN-D4": 540, "ωB97M(2)": 500, "CCSD(T)": 470}, "°C_at_which_cyclo[C(CO)CHCHCHCH] → cyclo[CCHCHCHCH] + CO_alone_would_split_1%_of_10_Pa_of_its_reactant_at_equilibrium": {"ωB97M-V": 660, "PBE0-D3(BJ)": 745, "r²SCAN-D4": 720, "ωB97M(2)": 670, "CCSD(T)": 635}}, "species": [{"species": "cyclo[C(CO)CHCHCHCH]", "spin_in_ωB97M-V": "singlet", "in_PBE0-D3(BJ)": {"bond_lengths_Å": {"C–O": [1.15], "C–C": [1.32, 1.36, 1.44, 1.45], "C–H": [1.08]}, "dipole_moment_D": 0.07, "highest_filled_level_eV": -6.46, "orbital_gap_eV": 4.95, "zero_point_energy_kJ_per_mol": 211.0, "entropy_at_298_K_J_per_mol_K": 311, "atoms_Å": "O 0.000 0.000 0.000; C -0.561 -0.821 0.574; C -1.209 -1.768 1.236; C -1.162 -3.189 0.951; H -0.589 -3.645 0.160; C -1.968 -3.791 1.866; H -2.153 -4.853 1.930; C -2.535 -2.795 2.737; H -3.212 -2.993 3.555; C -2.087 -1.564 2.371; H -2.319 -0.608 2.813"}}, {"species": "cyclo[CCHCHCHCH]", "spin_in_ωB97M-V": "triplet", "other_low_spins'_electronic_energies_over_it_kJ_per_mol": {"broken-symmetry singlet": {"ωB97M-V": 26.9, "PBE0-D3(BJ)": 23.5, "r²SCAN-D4": 20.2, "ωB97M(2)": 27.8}}, "in_PBE0-D3(BJ)": {"bond_lengths_Å": {"C–C": [1.37, 1.42, 1.47], "C–H": [1.08]}, "atoms_Å": "C 0.000 0.000 0.000; C -0.924 0.602 0.893; H -1.868 0.203 1.224; C -0.344 1.791 1.232; H -0.753 2.536 1.902; C 0.948 1.913 0.537; H 1.617 2.758 0.626; C 1.152 0.797 -0.225; H 1.994 0.566 -0.856"}}, {"species": "CO", "spin_in_ωB97M-V": "singlet", "in_PBE0-D3(BJ)": {"bond_lengths_Å": {"C–O": [1.12]}, "atoms_Å": "C 0.000 0.000 0.000; O -1.112 0.001 -0.160"}}], "relaxed_again_in_plane_waves": {"method": "From the same search, relaxed in rev-vdW-DF2 with the spin held, and with vibrations by finite differences. Its entropy is harmonic, at 1 bar, with softer modes raised to 50 cm⁻¹.", "species": [{"species": "cyclo[C(CO)CHCHCHCH]", "in_rev-vdW-DF2": {"spin": "singlet", "entropy_at_298_K_J_per_mol_K": 315, "wavenumbers_cm⁻¹_(imaginary_as_negative)": "122 144 498 545 556 575 629 661 705 824 847 878 892 1019 1061 1066 1178 1269 1320 1392 1438 1511 2151 3123 3136 3160 3163"}}]}, "notes_on_the_results": {"doubts": ["The fastest channel, cyclo[C(CO)CHCHCHCH] → cyclo[CCHCHCHCH] + CO, needs a change of spin, so its real rate may be lower by many powers of ten."]}, "run_times": ["search over shapes, conformers and spins, with the learned potential OrbMol-v2, 4 runs (2 to 11 atoms): 9 to 21 s each on 4 vCPUs (AMD EPYC, Intel Xeon).", "rev-vdW-DF2 relaxations and vibrations in plane waves, in our DFT code (11 atoms): 774 s on 8 vCPUs (AMD EPYC).", "single points in four functionals in plane waves, in our DFT code, 4 runs (2 to 11 atoms): 57 to 181 s each on 8 vCPUs (AMD EPYC).", "PBE0-D3(BJ) relaxations and vibrations, in our DFT code, 4 runs (2 to 11 atoms): 9 to 145 s each on 4 vCPUs (AMD EPYC, Intel Xeon).", "single points in four functionals, with PBE0's charges and bond orders, in our DFT code, 4 runs (2 to 11 atoms): 7 to 93 s each on 4 vCPUs (AMD EPYC, Intel Xeon).", "survey of the ways to fall apart, with the learned potential OrbMol-v2 (11 atoms): 20 s on 4 vCPUs (AMD EPYC).", "CCSD(T) in a triple-zeta basis, and MP2 in a quadruple-zeta one, in our DFT code (11 atoms): 31 s on 16 vCPUs (AMD EPYC).", "CCSD(T) in a triple-zeta basis, and MP2 in a quadruple-zeta one, in our DFT code (9 atoms): 93 s on 8 vCPUs (AMD EPYC).", "CCSD(T) in a triple-zeta basis, and MP2 in a quadruple-zeta one, in our DFT code (2 atoms): 4 s on 4 vCPUs (AMD EPYC)."]}